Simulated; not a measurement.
{"formula": "Ba4Sr2Pd", "space_group": "C2/m", "property": "electric field gradients and quadrupole couplings", "method": {"name": "r²SCAN", "program": "our DFT code", "known_error": "These runs use our DFT code's usual PAW data, as the ground state did."}, "notes": ["The gradients are for atoms at rest. Vzz is the tensor's principal value of largest size. A coupling is the size of eQVzz/h, for the isotope's tabulated quadrupole moment Q (Stone, IAEA, INDC(NDS)-0833, 2021). A site's number counts its element's sites in the structure's order.", "The gradients are those of the magnetic state, whose order, uneven filling of the orbitals or slight distortion can give a site a gradient or an asymmetry that the structure's symmetry forbids. Where it makes a site's atoms differ, the largest is given. An NQR line leaves out the hyperfine field of that order, which would split it."], "caution": "Some of these results are doubtful; see the notes after them.", "structure": {"cell": {"a": 16.521, "b": 4.548, "c": 10.742, "beta": 105.02}, "sites": [["Ba", "4i", 0.1413, 0, 0.5279], ["Ba", "4i", 0.469, 0, 0.1825], ["Sr", "4i", 0.1884, 0, 0.1369], ["Pd", "2a", 0, 0, 0]], "relaxed_in": "r²SCAN", "starting_structure": "a calculated one from the Alexandria database"}, "values": {"sites": {"Ba1": {"Vzz_1e21_V_per_m2": 2.84, "asymmetry": 0.23, "isotope": "137Ba", "quadrupole_coupling_size_MHz": 16.2, "highest_NQR_line_MHz": 8.18}, "Ba2": {"Vzz_1e21_V_per_m2": -2.83, "asymmetry": 0.64, "Vzz_axis": "along b", "isotope": "137Ba", "quadrupole_coupling_size_MHz": 16.2, "highest_NQR_line_MHz": 8.61}, "Sr": {"Vzz_1e21_V_per_m2": -3.57, "asymmetry": 0.22, "isotope": "87Sr", "quadrupole_coupling_size_MHz": 26.3, "highest_NQR_line_MHz": 4.37}, "Pd": {"Vzz_1e21_V_per_m2": -3.35, "asymmetry": 0.66, "isotope": "105Pd", "quadrupole_coupling_size_MHz": 53.5, "highest_NQR_line_MHz": 15.0}}}, "ground_state": {"method": "r²SCAN", "program": "our DFT code", "energy_above_hull_meV_per_atom": null, "magnetic_order": "antiferromagnetic"}, "notes_on_the_results": {"notes": ["The gradient at Pd is what is left of large parts that cancel. In our repeats of gradients over 0.3 × 10²¹ V/m² that passed our other checks, our DFT code's and VASP's sizes differed by over a quarter at 3 of 36 sites of Pd.", "At Sr and Pd, a coarser mesh of k-points may change the gradient by up to a quarter, or by 0.04 × 10²¹ V/m² where it is small.", "The remaining notes are on the crystal's structure and ground state.", "Only some starts reach its moments, and DFT often gives such a metal moments that the real one lacks, so this one's may not be real.", "We don't give the energy above the hull, which is in doubt."]}, "run_times": {"this_property": ["Our DFT code, r²SCAN single point with electric field gradients (14 atoms, 324 k-points, spin-polarised): 6.7 min on 16 vCPUs (Intel Xeon).", "Our DFT code, r²SCAN single point with electric field gradients on a coarser k-mesh as a check (14 atoms, 144 k-points, spin-polarised): 4.2 min on 16 vCPUs (Intel Xeon).", "Together these used 2.9 vCPU-hours."]}}